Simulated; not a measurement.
{"material": "amorphous SiO₂/largely crystalline HfO₂ with an oxide layer of 50% B and 50% V", "family": "dipole layers between amorphous silica and largely crystalline hafnia", "design": {"dopant": "B", "codopant": "V", "share": 50}, "added_cations_1e14_per_cm2": {"B": 3.63, "V": 3.63}, "method": "Learned potentials made this structure. NEP89 quenched the two films, and PET-MAD relaxed them, and then, with every mass set to 25 u, melted the middle of the stack at 5000 K, held it at 3200 K for 4.5 ps, cooled it to 1400 K in 9 ps and then to 100 K, and relaxed it. r²SCAN at 500 eV (PAW, Γ point, dipole correction) then relaxed it for up to 12 steps, towards 0.12 eV/Å. Atoms tagged 0 stayed where the potentials put them, and those tagged 2 moved as one body. The undoped stacks' and crystalline oxides' values were calculated beforehand in the DFT code, with the same PAW files. A threshold shift is the vacuum step of a blank, which is the same stack with a layer of HfO₂, less this stack's.", "check_against_measurements": "This method missed its check: for six elements, differences between mean shifts were 0.32 V off, where 0.25 was allowed and predicting no change gives 0.44. That supports a large change's direction, and not its size. The other quantities are unchecked. No measured shift was compared for B. No measured shift was compared for V.", "limits": "There is no silicon channel, gate metal or fixed charge, and the layer was put at the interface by hand. The potentials have no explicit long-range electrostatics. PET-MAD's energies favour large dipoles more than r²SCAN's do, so it probably exaggerates differences between layers. The slab's free faces can set its gap. The melt's height is fixed by an assumed volume for each oxide, which the added thickness mostly repeats.", "note": "This is one small glass. Its step scatters from glass to glass by 0.6 to 1.2 V, depending on the layer, so only the mean of many is a prediction. A state's shares are as the DFT code divides it among the atoms, and another division would give other shares.", "zero_of_the_shifts": "The blank only adds HfO₂ to HfO₂, which should shift nothing, yet its vacuum step lies 0.26 ± 0.05 V from that of the stack with no layer, for an unknown cause. So the zero of these shifts is unsure by about that much, and those from the blank were mostly more negative than the measured ones. This layer's mean shift is negative from the blank and positive from the stack with no layer, so the calculation doesn't show which way it moves a threshold.", "threshold_shift_of_all_cells_V": {"mean": -0.164, "standard_error": 0.074, "cells": 119, "mean_from_the_stack_with_no_layer": 0.111}, "r2SCAN": {"vacuum_step_hafnia_less_silica_eV": -1.143, "slab_gap_eV": 1.446, "highest_filled_state_shares": {"Si": 0.0, "O": 0.95, "Hf": 0.05, "V": 0.0, "B": 0.0}, "lowest_empty_state_shares": {"Si": 0.0, "O": 0.24, "Hf": 0.01, "V": 0.73, "B": 0.03}, "threshold_shift_V": -0.879, "largest_force_left_eV_per_angstrom": 0.097, "dopants": {"B": {"effective_coordination_number": 2.98, "oxygen_bond_angstrom": 1.377, "share_of_its_oxygens_on_Si": 0.33, "share_of_its_oxygens_on_Hf": 0.33}, "V": {"effective_coordination_number": 3.94, "oxygen_bond_angstrom": 1.735, "share_of_its_oxygens_on_Si": 0.12, "share_of_its_oxygens_on_Hf": 0.38}}, "Si_O_Si_bridges": 43, "oxygens_on_one_Si": 10, "O_O_bonds": 0}, "structure_from_the_learned_potentials": {"cell_angstrom": [10.5, 10.5, 30.0], "elements": "Si O Si O Si O Si Si O O O Si O Si O O O Si O O O O Si O Si O O O O Si O O O O O O Si Si Si Si Si O O O O O Si O O O O O O O O O Si O O O Si Si O O O Si O Si O O Si Si O O Hf Hf O O Hf O Hf O O O O Hf Hf O Hf O Hf O O Hf O O O O O Hf O Hf O O O O Hf O O O O Hf O O Hf O O Hf Hf O O Hf O Hf Hf O Hf O O O Hf O O O Hf O O O O O O Hf Hf O V O V O O B O B O O V O O O O O O B O B O O O V", "tags": "010100001111110111111101100110010010111010000111100000100001010011010010121221122121122112221112211121211111221211112211122212121221221222121222111111111111111111111111", "positions_angstrom": [[3.743, 9.258, 7.577], [3.937, 4.356, 10.67], [0.996, 9.025, 6.736], [3.584, 1.715, 11.133], [5.669, 6.847, 7.743], [3.729, 0.395, 7.79], [1.188, 6.043, 6.416], [9.689, 3.949, 6.185], [7.327, 9.239, 12.766], [1.596, 0.708, 12.713], [5.16, 5.287, 12.773], [8.709, 1.27, 9.629], [1.225, 7.846, 10.734], [1.691, 7.361, 12.234], [6.398, 7.084, 9.168], [5.859, 0.112, 15.254], [2.616, 4.327, 12.872], [6.762, 5.319, 12.577], [0.248, 4.61, 10.208], [8.611, 0.072, 10.68], [4.523, 2.957, 18.794], [10.484, 3.645, 12.536], [3.985, 4.706, 6.538], [9.624, 3.004, 18.768], [1.061, 4.614, 13.289], [5.349, 4.508, 5.612], [6.988, 3.467, 7.445], [9.002, 2.608, 10.523], [5.407, 2.583, 15.155], [10.188, 5.199, 8.85], [9.614, 4.097, 7.812], [5.971, 2.77, 11.17], [8.946, 6.193, 9.135], [3.477, 3.138, 6.776], [1.681, 8.632, 13.273], [4.702, 2.614, 8.858], [3.72, 5.192, 12.055], [8.553, 9.34, 11.711], [4.518, 2.854, 10.442], [4.295, 1.884, 7.473], [10.421, 3.241, 10.988], [2.595, 9.152, 6.428], [4.532, 5.652, 7.788], [8.241, 4.316, 5.479], [0.747, 9.041, 8.346], [3.162, 6.712, 11.954], [0.745, 9.974, 13.356], [8.399, 8.026, 10.788], [9.919, 9.506, 12.562], [8.18, 1.117, 6.441], [0.695, 7.567, 6.069], [9.844, 1.242, 8.45], [0.072, 10.287, 6.247], [0.232, 5.026, 5.598], [1.904, 10.32, 10.322], [2.716, 5.594, 6.012], [6.854, 4.629, 6.294], [5.634, 1.477, 6.661], [7.288, 1.22, 8.852], [1.607, 3.206, 18.686], [9.772, 1.103, 6.799], [2.65, 9.957, 17.49], [5.046, 8.304, 7.24], [3.22, 8.6, 8.97], [7.249, 5.649, 11.083], [7.742, 6.766, 10.03], [6.85, 6.189, 6.804], [1.753, 8.897, 9.615], [0.929, 5.877, 8.027], [10.278, 2.436, 6.001], [2.084, 1.119, 11.222], [7.044, 1.832, 7.356], [6.935, 4.666, 20.638], [3.03, 3.05, 22.508], [5.285, 0.879, 19.344], [1.781, 6.542, 24.094], [5.885, 4.796, 24.518], [1.22, 6.961, 19.537], [5.176, 8.154, 18.926], [0.635, 4.792, 24.521], [1.782, 3.044, 24.094], [8.586, 8.643, 17.692], [8.28, 3.043, 22.508], [3.12, 3.237, 16.311], [9.488, 4.749, 20.829], [9.693, 8.292, 22.99], [7.032, 3.044, 24.095], [5.094, 1.142, 17.226], [2.932, 3.027, 20.365], [0.637, 8.292, 24.515], [4.444, 8.296, 22.99], [5.559, 10.046, 22.705], [4.287, 4.776, 20.779], [1.123, 3.368, 16.551], [1.555, 8.764, 17.45], [0.637, 1.294, 24.517], [8.279, 6.547, 22.508], [9.426, 1.366, 20.822], [6.581, 6.694, 19.239], [5.543, 4.855, 19.118], [3.078, 4.798, 24.466], [8.166, 6.394, 20.403], [0.307, 6.54, 22.705], [1.63, 1.563, 20.712], [4.265, 8.01, 20.809], [10.167, 10.017, 19.278], [8.287, 10.174, 20.322], [8.994, 8.273, 20.743], [0.31, 3.044, 22.704], [3.028, 10.043, 22.507], [0.906, 4.174, 14.8], [9.694, 4.792, 22.991], [1.798, 4.747, 20.662], [6.203, 8.582, 17.248], [0.51, 1.39, 19.227], [6.381, 9.63, 19.752], [8.329, 1.298, 24.466], [1.78, 10.042, 24.092], [10.4, 8.2, 18.478], [6.936, 1.453, 20.378], [4.242, 1.431, 20.854], [9.694, 1.295, 22.99], [5.886, 1.294, 24.52], [7.03, 6.545, 24.093], [8.148, 3.061, 20.41], [3.079, 8.294, 24.465], [2.96, 6.476, 20.436], [3.078, 1.296, 24.46], [3.839, 9.771, 18.658], [8.326, 4.795, 24.463], [4.444, 4.796, 22.991], [9.372, 6.362, 18.823], [8.329, 8.295, 24.466], [8.278, 10.046, 22.509], [0.383, 4.979, 19.228], [5.558, 3.045, 22.706], [3.029, 6.545, 22.508], [5.887, 8.297, 24.517], [7.206, 3.41, 18.477], [0.305, 10.043, 22.704], [4.086, 6.368, 18.726], [4.446, 1.294, 22.989], [7.032, 10.045, 24.095], [5.558, 6.546, 22.703], [6.925, 8.041, 14.05], [7.637, 2.744, 15.94], [8.303, 2.438, 17.478], [5.372, 8.016, 14.284], [5.362, 4.57, 17.005], [7.506, 8.525, 16.874], [0.77, 6.176, 12.876], [9.815, 0.908, 15.332], [7.274, 3.804, 12.904], [8.017, 0.923, 18.003], [4.722, 3.059, 16.72], [1.101, 2.227, 10.61], [0.317, 0.11, 14.82], [0.561, 5.046, 17.255], [10.079, 1.881, 16.328], [7.808, 8.35, 15.52], [1.844, 0.822, 17.775], [6.655, 2.738, 12.332], [3.645, 10.071, 16.141], [4.839, 0.207, 16.208], [6.708, 1.552, 13.059], [8.523, 0.75, 14.875], [7.435, 6.403, 13.559], [6.847, 1.482, 14.78]]}, "structure_after_r2SCAN": {"cell_angstrom": [10.5, 10.5, 30.0], "elements": "Si O Si O Si O Si Si O O O Si O Si O O O Si O O O O Si O Si O O O O Si O O O O O O Si Si Si Si Si O O O O O Si O O O O O O O O O Si O O O Si Si O O O Si O Si O O Si Si O O Hf Hf O O Hf O Hf O O O O Hf Hf O Hf O Hf O O Hf O O O O O Hf O Hf O O O O Hf O O O O Hf O O Hf O O Hf Hf O O Hf O Hf Hf O Hf O O O Hf O O O Hf O O O O O O Hf Hf O V O V O O B O B O O V O O O O O O B O B O O O V", "tags": "010100001111110111111101100110010010111010000111100000100001010011010010121221122121122112221112211121211111221211112211122212121221221222121222111111111111111111111111", "positions_angstrom": [[3.743, 9.258, 7.577], [4.0, 4.292, 10.691], [0.996, 9.025, 6.736], [3.601, 1.644, 11.109], [5.669, 6.847, 7.743], [3.729, 0.395, 7.79], [1.188, 6.043, 6.416], [9.689, 3.949, 6.185], [7.363, 9.234, 12.791], [1.621, 0.672, 12.714], [5.189, 5.253, 12.803], [8.711, 1.247, 9.633], [1.246, 7.772, 10.71], [1.727, 7.281, 12.206], [6.398, 7.084, 9.168], [6.117, -0.05, 15.326], [2.66, 4.257, 12.874], [6.785, 5.284, 12.558], [0.233, 4.588, 10.21], [8.625, 0.022, 10.656], [4.765, 2.725, 18.888], [10.517, 3.611, 12.562], [3.985, 4.706, 6.538], [9.87, 2.727, 18.862], [1.118, 4.544, 13.329], [5.349, 4.508, 5.612], [6.988, 3.467, 7.445], [9.018, 2.563, 10.556], [5.65, 2.407, 15.289], [10.188, 5.199, 8.85], [9.614, 4.097, 7.812], [5.988, 2.646, 11.226], [8.946, 6.193, 9.135], [3.477, 3.138, 6.776], [1.741, 8.57, 13.214], [4.702, 2.614, 8.858], [3.763, 5.129, 12.065], [8.575, 9.312, 11.716], [4.56, 2.785, 10.458], [4.295, 1.884, 7.473], [10.435, 3.22, 11.007], [2.595, 9.152, 6.428], [4.532, 5.652, 7.788], [8.241, 4.316, 5.479], [0.747, 9.041, 8.346], [3.193, 6.637, 11.923], [0.808, 9.901, 13.335], [8.393, 7.979, 10.826], [9.959, 9.473, 12.55], [8.18, 1.117, 6.441], [0.695, 7.567, 6.069], [9.844, 1.242, 8.45], [0.072, 10.287, 6.247], [0.232, 5.026, 5.598], [1.863, 10.279, 10.338], [2.716, 5.594, 6.012], [6.854, 4.629, 6.294], [5.634, 1.477, 6.661], [7.288, 1.22, 8.852], [1.858, 2.958, 18.766], [9.772, 1.103, 6.799], [2.97, 9.678, 17.604], [5.046, 8.304, 7.24], [3.22, 8.6, 8.97], [7.221, 5.591, 11.043], [7.734, 6.741, 10.034], [6.85, 6.189, 6.804], [1.748, 8.864, 9.615], [0.929, 5.877, 8.027], [10.278, 2.436, 6.001], [2.092, 1.083, 11.218], [7.044, 1.832, 7.356], [7.253, 4.4, 20.783], [3.353, 2.774, 22.634], [5.606, 0.617, 19.438], [2.104, 6.266, 24.221], [6.207, 4.521, 24.644], [1.532, 6.695, 19.663], [5.518, 7.885, 19.035], [0.958, 4.517, 24.647], [2.105, 2.769, 24.221], [8.985, 8.27, 17.577], [8.602, 2.768, 22.635], [3.353, 3.088, 16.407], [9.811, 4.472, 20.95], [10.016, 8.017, 23.116], [7.354, 2.769, 24.221], [5.349, 0.939, 17.322], [3.215, 2.749, 20.473], [0.96, 8.017, 24.641], [4.767, 8.021, 23.116], [5.881, 9.77, 22.831], [4.603, 4.511, 20.912], [1.354, 3.249, 16.588], [1.891, 8.473, 17.582], [0.959, 1.019, 24.644], [8.601, 6.272, 22.634], [9.748, 1.104, 20.945], [6.901, 6.426, 19.378], [5.856, 4.6, 19.277], [3.4, 4.522, 24.593], [8.483, 6.125, 20.541], [0.63, 6.265, 22.831], [1.936, 1.281, 20.774], [4.599, 7.743, 20.925], [10.371, 9.769, 19.311], [8.593, 9.912, 20.494], [9.316, 8.005, 20.861], [0.632, 2.769, 22.83], [3.351, 9.768, 22.633], [1.026, 4.062, 14.845], [10.017, 4.517, 23.118], [2.12, 4.478, 20.778], [6.566, 8.317, 17.361], [0.796, 1.131, 19.291], [6.714, 9.363, 19.862], [8.651, 1.022, 24.592], [2.103, 9.767, 24.218], [10.69, 7.932, 18.559], [7.264, 1.175, 20.477], [4.58, 1.177, 20.95], [10.017, 1.019, 23.117], [6.209, 1.019, 24.646], [7.353, 6.27, 24.22], [8.456, 2.791, 20.532], [3.401, 8.019, 24.591], [3.283, 6.22, 20.56], [3.401, 1.021, 24.586], [4.181, 9.507, 18.756], [8.648, 4.52, 24.589], [4.767, 4.52, 23.117], [9.673, 6.098, 18.968], [8.652, 8.02, 24.593], [8.601, 9.77, 22.635], [0.699, 4.736, 19.361], [5.88, 2.769, 22.832], [3.352, 6.269, 22.634], [6.21, 8.022, 24.644], [7.451, 3.146, 18.622], [0.628, 9.768, 22.831], [4.406, 6.109, 18.857], [4.769, 1.019, 23.115], [7.355, 9.769, 24.222], [5.88, 6.271, 22.83], [7.014, 8.001, 14.061], [7.869, 2.606, 16.031], [8.54, 2.221, 17.557], [5.473, 7.933, 14.36], [5.626, 4.348, 17.14], [7.828, 8.275, 16.861], [0.832, 6.112, 12.914], [10.016, 0.781, 15.386], [7.304, 3.778, 12.898], [8.213, 0.692, 17.985], [4.94, 2.867, 16.875], [1.124, 2.216, 10.626], [0.478, -0.037, 14.848], [0.851, 4.884, 17.371], [10.316, 1.711, 16.404], [7.995, 8.252, 15.474], [2.143, 0.525, 17.899], [6.715, 2.675, 12.37], [3.948, 9.821, 16.25], [5.119, 0.003, 16.298], [6.879, 1.515, 13.116], [8.727, 0.663, 14.904], [7.495, 6.386, 13.494], [7.057, 1.369, 14.841]]}, "run_times": ["melt and quench of 2 cells with the learned potential PET-MAD, 64 runs (168 atoms): 3,073 to 8,856 s each on 4 vCPUs (AMD EPYC, Intel Xeon).", "r²SCAN relaxation, 128 runs (168 atoms): 133 to 904 s each on 16 vCPUs (AMD EPYC, Intel Xeon).", "HSE06 single point, 4 runs (168 atoms): 426 to 1,150 s each on 16 vCPUs (AMD EPYC, Intel Xeon)."]}